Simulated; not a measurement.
{"formula": "Ru2Ir3", "space_group": "C2/c", "property": "Bader charges", "method": {"name": "r²SCAN, with Bader's analysis of the density", "program": "our DFT code", "known_error": "In our tests on over 100 crystals, our DFT code's and VASP's mean charges of an element differed by 0.01 e in the median, and by about 0.3 e at most, in perchlorates, where our DFT code's match a calculation with all the electrons."}, "notes": ["A Bader charge is not an oxidation state: in a salt it's usually smaller, and in an alloy it also counts how the atoms share the space.", "Our own script averages the atoms' charges, and gives any maximum of the density on a bond between two like atoms of a non-metal or metalloid to those atoms.", "Electrons between the atoms, as in an electride, count as an atom's unless the density has a maximum there.", "The values leave out spin–orbit coupling."], "structure": {"cell": {"a": 9.084, "b": 4.718, "c": 6.961, "beta": 110.99}, "sites": [["Ru", "8f", 0.2011, 0.1672, 0.1505], ["Ir", "4e", 0, 0.834, 0.25], ["Ir", "8f", 0.1011, 0.3329, 0.4506]], "relaxed_in": "r²SCAN", "starting_structure": "a calculated one from the Alexandria database"}, "values": {"mean_charges_e": {"Ru": 0.28, "Ir": -0.19}, "mean_basin_volumes_Å3": {"Ru": 12.7, "Ir": 14.7}}, "ground_state": {"method": "r²SCAN", "program": "our DFT code", "energy_above_hull_meV_per_atom": 17, "magnetic_order": "none"}, "run_times": {"this_property": ["Our DFT code, r²SCAN single point with Bader charges (10 atoms, 756 k-points): 16 s on 16 vCPUs (AMD EPYC)."]}}